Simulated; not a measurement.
{"formula": "CsKNa2I4", "space_group": "P2/m", "property": "relaxed structure and formation energy", "method": {"name": "r²SCAN+rVV10", "program": "our DFT code"}, "notes": ["A learned potential took the relaxation's first steps, and DFT finished it. No distortion of lower symmetry was looked for, except any that an order of spins or orbitals brings, so the crystal may be unstable against one.", "The values with spin–orbit coupling rest on a further run, with no atom moved. All the others leave it out. In our tests on six compounds, our DFT code and VASP differed by 0.01 eV per atom on average in the coupling's effect on the formation energy.", "The hull is built from a list of measured and predicted phases of these elements, in the same method. Most of those were relaxed by a learned potential and then loosely by DFT, which in a few left the potential's cell as it was.", "A label such as Na1 counts that element's sites, in the structure's order.", "The formation energy is relative to bcc Cs, bcc K, bcc Na and solid I₂.", "Our list of phases has no other structure of this formula, so none was compared.", "The gap of a halide in r²SCAN+rVV10 is typically 25 to 35% too narrow, by our tests.", "With spin–orbit coupling a gap in r²SCAN+rVV10 is usually too narrow, so it needn't be nearer the real one than the gap without."], "structure": {"cell": {"a": 8.357, "b": 4.781, "c": 8.602, "beta": 108.61}, "sites": [["Cs", "1a", 0, 0, 0], ["K", "1e", 0.5, 0.5, 0], ["Na", "1f", 0, 0.5, 0.5], ["Na", "1g", 0.5, 0, 0.5], ["I", "2m", 0.2508, 0, 0.7178], ["I", "2n", 0.2754, 0.5, 0.2916]], "relaxed_in": "r²SCAN+rVV10", "before_relaxation": {"source": "a calculated one from the Alexandria database", "space_group": "P2/m", "cell": {"a": 8.547, "b": 4.915, "c": 8.727, "beta": 109.1}, "sites": [["Cs", "1a", 0, 0, 0], ["K", "1e", 0.5, 0.5, 0], ["Na", "1f", 0, 0.5, 0.5], ["Na", "1g", 0.5, 0, 0.5], ["I", "2m", 0.2496, 0, 0.7185], ["I", "2n", 0.275, 0.5, 0.2904]]}}, "values": {"formation_energy_eV_per_atom": -1.568, "energy_above_hull_meV_per_atom": 42, "cohesive_energy_eV_per_atom": 2.79, "band_gap_eV": 4.21, "gap_is_direct": true, "least_direct_gap_eV": 4.21, "density_g_per_cm3": 3.7, "volume_Å3_per_atom": 40.71, "magnetic_order": "none", "formation_energy_with_spin_orbit_eV_per_atom": -1.554, "band_gap_with_spin_orbit_eV": 3.91, "least_direct_gap_with_spin_orbit_eV": 3.91, "dimensions_of_bonding": 3, "is_polar": false, "nearest_neighbours_Å": {"Na–I": 3.21, "K–I": 3.57, "Cs–I": 3.68}, "neighbours": {"Cs": "6 I (2 at 3.68 and 4 at 3.69 Å) [CsI₆ octahedron, angles 81 to 99°]", "K": "6 I (4 at 3.57 and 2 at 3.58 Å) [KI₆ octahedron, angles 81 to 99°]", "Na1": "6 I (4 at 3.33 and 2 at 3.34 Å) [NaI₆ octahedron, angles 83 to 97°]", "Na2": "6 I (4 at 3.21 and 2 at 3.22 Å) [NaI₆ octahedron, angles 84 to 96°]", "I1": "3 Na (1 at 3.22 and 2 at 3.33 Å), 2 K at 3.57 Å and 1 Cs at 3.68 Å", "I2": "3 Na (2 at 3.21 and 1 at 3.34 Å), 1 K at 3.58 Å and 2 Cs at 3.69 Å"}, "lowest_mixture_of_other_formulas": [{"formula": "NaI", "space_group": "Fm-3m", "share_of_atoms": 0.5, "formation_energy_eV_per_atom": -1.472, "structure_is_from": "the Materials Project"}, {"formula": "CsI", "space_group": "Pm-3m", "share_of_atoms": 0.25, "formation_energy_eV_per_atom": -1.802, "structure_is_from": "the Materials Project"}, {"formula": "KI", "space_group": "Fm-3m", "share_of_atoms": 0.25, "formation_energy_eV_per_atom": -1.693, "structure_is_from": "the Materials Project"}], "energy_above_that_mixture_meV_per_atom": 42}, "notes_on_the_results": {"notes": ["Through its 6 I, each Na shares edges with 6 Na. That count leaves out Cs and K.", "No moments survive from a start with parallel spins.", "The band gap is direct, at Γ."], "on_the_method": {"known_error": "On compounds with a large volume per atom in our tests, it missed measured formation enthalpies by 0.06 eV per atom and volumes by 1.7% on average. Its competing phases and elements may have used any of our builds. Put on one zero, their energies agreed within 0.13 meV per atom in nine of ten, but about one magnetic run in fifty ended in another state."}}, "run_times": {"relaxation_and_ground_state": ["The learned potential PET-MAD, first guess at the structure, which DFT may not use (8 atoms): 13 s on 4 vCPUs (AMD EPYC).", "Our DFT code, r²SCAN+rVV10 single point, 2 runs (8 atoms): 13 s (16 k-points) and 16 s (32 k-points, spin-polarised) on 4 vCPUs (Intel Xeon).", "Our DFT code, r²SCAN+rVV10 relaxation (8 atoms, 32 k-points, 5 steps): 28 s on 4 vCPUs (Intel Xeon).", "Our DFT code, r²SCAN+rVV10 relaxation (8 atoms, 120 k-points, 2 steps): 7 s on 16 vCPUs (AMD EPYC).", "Our DFT code, r²SCAN+rVV10 single point with band energies (8 atoms, 32 k-points, bands at 88 k-points): 12 s on 16 vCPUs (Intel Xeon).", "Our DFT code, r²SCAN+rVV10 single point with band energies (8 atoms, 32 k-points, bands at 5 k-points): 8 s on 4 vCPUs (AMD EPYC).", "Our DFT code, r²SCAN+rVV10+SOC single point with band energies, 2 runs (8 atoms, 16 k-points): 15 s (bands at 11 k-points) and 23 s (with a search for the band edges over many further k-points) on 16 vCPUs (Intel Xeon).", "Together these used 20 vCPU-minutes."]}}